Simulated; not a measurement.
{"formula": "Al4GeO8", "space_group": "C2/m", "property": "point defect", "of": {"defect": "Cl on O's site", "site": ["O", "4i", 0.4386, 0, 0.0773]}, "method": {"name": "HSE06 supercell at one k-point, with the atoms held where r²SCAN left them after a search in PBEsol, and corrected for its size", "program": "VASP 6.6.1, with our DFT code for the band gap and the permittivities, and pydefect 0.10.1 for the correction"}, "notes": ["Only the nearest neighbours are listed, so longer bonds may be left out.", "The remaining notes are on the crystal's structure and ground state.", "The gap in r²SCAN is typically 20 to 30% too narrow, by our tests."], "caution": "Some of these results are doubtful; see the notes after them.", "structure": {"cell": {"a": 11.731, "b": 2.911, "c": 9.144, "beta": 124.61}, "sites": [["Al", "4i", 0.2396, 0, 0.6357], ["Al", "4i", 0.4622, 0, 0.2856], ["Ge", "2a", 0, 0, 0], ["O", "4i", 0.1072, 0, 0.69], ["O", "4i", 0.1651, 0, 0.2205], ["O", "4i", 0.3557, 0, 0.5403], ["O", "4i", 0.4386, 0, 0.0773]], "relaxed_in": "r²SCAN", "starting_structure": "a calculated one, made by putting other elements into a structure from the Materials Project or the Crystallography Open Database and relaxing it with the learned potential PET-OMat"}, "values": {"host_band_gap_eV": 5.95, "stable_charges": [1, -1], "further_charges_may_be_stable": true, "transition_levels": [{"charges": "+1/-1", "above_valence_band_eV": 4.92, "below_conduction_band_eV": 1.03}]}, "ground_state": {"method": "r²SCAN", "program": "our DFT code", "energy_above_hull_meV_per_atom": 16, "magnetic_order": "none"}, "notes_on_the_results": {"notes": ["Charges from +1 to −3 were calculated, in a supercell of 104 atoms whose images lie 10.8 Å apart. There, at one mean-value k-point, away from Γ, VASP relaxed 22 defect structures with PBEsol, and then, with r²SCAN, the best at each charge that the defect held. A relaxation stops, often at its first step in the second functional, once it is predicted to gain under 4 meV more in the first or 8 meV in the second, and that gain is counted. One that runs out of steps may have up to 50 meV left. The size correction (after Kumagai and Oba) uses a static permittivity of 7.5 to 9.0 by axis. Of three sites it is on the one that is lowest at a charge of +1, by 0.34 and 1.11 eV in PBEsol. Its other charges were started only there, and on another site its levels may differ. Of the four sites that O has, only three were calculated.", "VASP then ran HSE06 on five of the defect's structures and on the perfect cell, with the atoms held. Those are the states that were stable in r²SCAN or might become so, and the hybrid hasn't tested any other charge. The valence-band top is the perfect cell's highest level, moved by r²SCAN's step from its k-point to the true top, and the gap of 5.9 eV is HSE06's by our DFT code.", "The study in r²SCAN has these doubts. At a charge of 0 the electron is loosely trapped. In our tests such ones came out up to 1.1 eV deeper than in HSE06, so that charge's energy and levels aren't settled. A charge more negative than −1 would be unusual for this defect, and isn't counted. Its last electrons may be trapped on the host's atoms beside it. Whether a charge more negative than −1 is stable isn't known, since that turns on an energy that this method can't give. The hybrid ran only on its structures, so a level beside a charge of −2 isn't settled here either.", "As the Fermi level rises through the gap, the defect's charge seems to go from +1 to −1, then −3. (+1/−1) lies 4.92 eV above the valence-band top and 1.03 eV below the conduction-band bottom. It takes more than one electron at once (negative U), and there the charge 0 lies 0.23 eV higher. (−1/−3) isn't settled, and came out 5.65 eV above the valence-band top and 0.30 eV below the conduction-band bottom. It takes more than one electron at once, but there the charge −2 lies 0.00 eV higher, so near that a negative U isn't shown.", "Counting from the valence-band top, the study from r²SCAN's energies, in the same gap, has (+1/0) at 4.35 eV; (0/−1) unsettled at 5.44 eV; (−1/−2) at 5.70 eV; (−2/−3) at 5.77 eV. That study's energy at a charge of 0 isn't plain r²SCAN's, whose self-interaction tends to spread a carrier. The trapped electron's energy is taken from its orbital, as calculated in the same structure without that carrier. Not all of that study's levels are settled.", "At a charge of +1, it has 1 Al at 2.17 Å and 2 Ge at 2.48 Å, where O had 1 Al at 1.76 Å and 2 Ge at 1.93 Å, and lies 0.7 Å off the site. At a charge of −1, it has 1 Al at 2.13 Å, where O had 1 Al at 1.76 Å and 2 Ge at 1.93 Å (of which 2 Ge are now 3.01 Å away), and lies 1.5 Å off the site. At a charge of −3, it has 1 Al at 2.19 Å and 3 O at 2.57 to 2.66 Å, where O had 1 Al at 1.76 Å and 2 Ge at 1.93 Å (of which 2 Ge are now 3.02 Å away), and lies 1.8 Å off the site.", "With self-interaction taken out, the study in r²SCAN traps an electron 1.60 eV from the conduction-band bottom, at a charge of 0. Methods can differ by half an eV or more on such a carrier, even on one structure.", "That near the conduction-band bottom, and at so high a charge, (−1/−3) may not lie in the gap at all, given the error of the correction for the cell's size.", "HSE06 often makes so wide a gap too narrow, by a few tenths of an eV or, in the widest, by over 2 eV, so levels may lie further from one edge or both than is given, and one just inside the true gap may be missed."], "on_the_method": {"known_error": "Twenty donors' levels were 0.13 eV from measured ones on average, but the eight deeper than 0.1 eV were 0.3 off and the worst 1.2."}}, "run_times": {"this_property": ["Our DFT code, r²SCAN single point (13 atoms, 80 k-points): 5 s on 4 vCPUs (Intel Xeon).", "Our DFT code, HSE06 single point with band energies (13 atoms, 48 k-points, bands at 1 k-point): 23 s on 16 vCPUs (Intel Xeon).", "Our DFT code, r²SCAN single point with band energies (13 atoms, 144 k-points, bands at 4 k-points): 9 s on 4 vCPUs (Intel Xeon Platinum 8488C).", "Our DFT code, r²SCAN DFPT Γ-point phonons, permittivity and Born charges with their ground state (13 atoms, 80 k-points, further k-points of its own for the field's response): 13 s on 16 vCPUs (AMD EPYC).", "pydefect, finite-size charge corrections, 30 runs: 2 to 3 s each on 4 vCPUs, summing to 70 s.", "Its runs, timed or not, include those on the perfect crystal, and the semilocal search for the defect's structures."]}}